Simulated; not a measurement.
{"formula": "Na3SbS4", "space_group": "P-42_1c", "property": "relaxed structure and ground state", "method": {"name": "optB86b-vdW", "program": "VASP 6.6.1", "in_general": "The crystal is relaxed with density functional theory in VASP, a plane-wave PAW code, using optB86b-vdW, a nonlocal van der Waals functional, with spin. DFT starts from a learned potential's guess (PET-MAD or PET-OMat) where that lies near the starting structure, and from the starting structure too where the guess goes far. A few collinear magnetic orders are tried wherever a moment survives, and the relaxation keeps the starting symmetry unless such an order lowers it. All this is at 0 K, for perfectly ordered crystals, without zero-point energy, spin–orbit coupling or a Hubbard U. VASP gives the energies, forces and stresses, and our own optimiser moves the atoms and the cell, with the stress corrected for the finite cutoff."}, "values": {"volume_Å3_per_atom": 22.86, "density_g_per_cm3": 2.9, "formation_energy_eV_per_atom": -0.833, "band_gap_eV": 1.8, "least_direct_gap_eV": 1.8, "magnetic_order": "none"}, "structure": {"cell": {"a": 7.104, "c": 7.247}, "sites": [["Na", "2a", 0, 0, 0], ["Na", "4d", 0, 0.5, 0.0632], ["Sb", "2b", 0, 0, 0.5], ["S", "8e", 0.1752, 0.2106, 0.3143]], "relaxed_in": "optB86b-vdW", "starting_structure": "a measured one from the Crystallography Open Database", "before_relaxation": {"space_group": "P-42_1c", "cell": {"a": 7.165, "c": 7.29}, "sites": [["Na", "2a", 0, 0, 0], ["Na", "4d", 0, 0.5, 0.0601], ["Sb", "2b", 0, 0, 0.5], ["S", "8e", 0.1724, 0.2056, 0.3171]]}}, "measured": ["Measured at an unlisted temperature: a = 7.165 Å and c = 7.290 Å (Gamo et al., ACS Applied Energy Materials, 2021; COD 4518779). The relaxed volume is 2.3% smaller. In the measured cell, the relaxed fractional coordinates put every atom within 0.05 Å of its measured place."], "notes_on_the_results": {"notes": ["Relaxed Na₃SbS₄: space group P-42_1c, 16 atoms in the primitive cell, 22.86 Å³ per atom, 2.90 g/cm³", "Neighbours: Na1 has 8 S (4 at 3.00 and 4 at 3.37 Å) [NaS₈ triangular dodecahedron]. Na2 has 6 S (2 at 2.89, 2 at 3.00 and 2 at 3.01 Å). Sb has 4 S at 2.37 Å [SbS₄ tetrahedron]. S has 1 Sb at 2.37 Å and 5 Na at 2.89 to 3.37 Å. The shortest Na–Na distance is 3.58 Å and Na–Sb 3.58 Å.", "Formation energy: −0.833 eV per atom, from bcc Na (space group Im-3m), rhombohedral Sb (space group R-3m) and orthorhombic S₈ (space group Fddd).", "Magnetism: no moments survive from a start with parallel spins.", "Band gap (optB86b-vdW): 1.80 eV, direct, at Γ."]}, "run_times": {"this_calculation": ["VASP, optB86b-vdW single point, 2 runs (16 atoms): 35 s (3×3×3 k-mesh, spin-polarised, light settings) and 50 s (54 k-points) on 32 vCPUs (AMD EPYC).", "The learned potential PET-OMat, finite-difference Hessian to precondition DFT's relaxation (16 atoms): 15 s on 4 vCPUs (AMD EPYC).", "VASP, optB86b-vdW relaxation (16 atoms, 3×3×3 k-mesh, 3 steps): 64 s on 32 vCPUs (AMD EPYC).", "VASP, optB86b-vdW single point with band energies (16 atoms, 36 k-points, bands at 27 k-points): 96 s on 32 vCPUs (AMD EPYC).", "Together these used 2.2 vCPU-hours."]}}